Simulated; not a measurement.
{"formula": "Ti3Nb2Si4", "space_group": "P2_1/c", "property": "plasma frequency and Fermi velocity", "method": {"name": "r²SCAN", "program": "The DFT code and BoltzTraP2 26.3.1", "known_error": "In our tests on 28 metals, its plasma frequencies missed the measured ones by 13% in the median and were mostly too high, most of all in the magnets Fe and FeSn, at 1.7 and 2.6 times the measured."}, "notes": ["BoltzTraP2 interpolated the bands from 12738 irreducible k-points. The sums over the Fermi surface are at 300 K, without spin–orbit coupling. The plasma frequency is Drude's, unscreened. All electrons are taken to have one mean free path λ, which isn't calculated. Correlations that make electrons heavier are left out."], "caution": "The crystal's structure or ground state is in some doubt; see the notes after the results.", "structure": {"cell": {"a": 6.669, "b": 6.657, "c": 6.479, "beta": 109.17}, "sites": [["Ti", "2a", 0, 0, 0], ["Ti", "4e", 0.25, 0.1777, 0.7554], ["Nb", "4e", 0.3107, 0.672, 0.9421], ["Si", "4e", 0.0118, 0.6267, 0.1314], ["Si", "4e", 0.426, 0.0343, 0.1483]], "relaxed_in": "r²SCAN", "starting_structure": "a calculated one from the Alexandria database"}, "values": {"plasma_frequency_eV": 1.87, "rms_fermi_velocity_1e5_m_per_s": 3.14, "resistivity_times_mean_free_path_1e-16_ohm_m2": 47.1, "lowest_plasma_frequency_eV": 1.77, "highest_plasma_frequency_eV": 1.98, "resistivity_times_mean_free_path_along_best_axis_1e-16_ohm_m2": 42.2, "resistivity_times_mean_free_path_along_worst_axis_1e-16_ohm_m2": 52.5}, "ground_state": {"method": "r²SCAN", "program": "dft", "energy_above_hull_meV_per_atom": 6, "magnetic_order": "none"}, "notes_on_the_results": {"notes": ["The plasma frequency is 1.98 eV normal to the bc plane, 1.85 along b and 1.77 along c, with a root mean square of 1.87. On their own k-mesh, these sums have 0.20 states per eV and atom at the Fermi level.", "The resistivity times λ is 42.2 × 10⁻¹⁶ Ω m² at 2° from the normal to the bc plane, 47.7 along b and 52.5 at 2° from c, with a harmonic mean of 47.1.", "The remaining notes are on the crystal's structure and ground state.", "The crystal lies 6 meV per atom above another structure of this formula, one built by analogy with a form of Tb₂Ti₃Si₄, in space group P4_12_12."]}, "run_times": {"this_property": ["r²SCAN single point with band energies, 25 runs (18 atoms, 150 k-points): from 14 s (bands at 87 k-points) to 80 s (bands at 1,158 k-points) on 16 vCPUs, summing to 19 min.", "BoltzTraP2, band interpolation and Boltzmann transport, 4 runs (18 atoms, 9 bands): from 3 s (87 irreducible k-points) to 10 s (1,595 irreducible k-points) on 4 vCPUs (Intel Xeon), summing to 19 s.", "BoltzTraP2, band interpolation and Boltzmann transport, 2 runs (18 atoms, 9 bands): 75 s (4,395 irreducible k-points) and 8.3 min (12,738 irreducible k-points) on 32 vCPUs (AMD EPYC).", "Together these used 10 vCPU-hours."]}}